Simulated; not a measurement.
{"material": "YAu on AlGaAs₂(001)", "family": "metallic compounds on III–V and II–VI semiconductors", "design": {"semiconductor": "AlGaAs2", "face": "(001)", "contact": "YAu"}, "name": "YAu on AlGaAs₂(001)", "semiconductor": "AlGaAs2", "semiconductor_face": "(001)", "contact": "YAu", "contact_structure": "relaxed from COD 1510318", "contact_space_group": "Pm-3m", "spin": "none, so any magnetic order is left out", "terminating_element": null, "segregated_element": null, "method": "Periodic cells of alternating semiconductor and contact, each with two interfaces and its own orientation of the contact, which takes the strain. The learned potential PET-MAD chose each cell's endings and arrangement. Our DFT code then relaxed all but the semiconductor's middle in r²SCAN (PAW, 480 eV). A barrier joins r²SCAN's Fermi level to the bulk's HSE06 band edges through the electrostatic potential in that middle, with spin–orbit coupling in the valence edge. It and the interface energy are means of the cell's two interfaces. The interface energy is against the bulk semiconductor and the strained contact, whose strain energy is the learned potential's, at the chemical potentials given, which are in the middle of any range that is left free, and against the pure element for any added atoms. That with no reservoir has each cell at the potentials that favour it least, of those that the two crystals allow with the difference between the two mixed elements held as given. A relaxation has settled once its forces are under 0.12 eV/Å and the next step promises under 0.03 eV, or once they are under 0.35 eV/Å and two steps have gained under 0.03 eV.", "check_against_measurements": {"summary": "This method failed its comparison with measurements on such contacts. Against 47 published barriers of cleanly laid contacts on III–V crystals, nearly all pure metals and two on an antimony-covered face, it was 0.30 eV off (root mean square), and 0.19 eV too low on average. The difference between two contacts on one crystal was 0.22 eV off, which is worse than the 0.17 eV of predicting none, though the difference between two semiconductors under one metal did beat that. These compounds, the ordered alloys and interface energies are unchecked. So these values are this method's, and aren't known to be a real contact's.", "properties": {}}, "notes": ["arsenic's chemical potential is against its layers as r²SCAN relaxed them, which lie much further apart than in grey arsenic", "every interface is clean and at 0 K; the search lets the outer 3 to 4 Å of each crystal mix, which for a reactive metal can take up most or all of the contact, as that may be only 11 Å thick", "the search is short and can miss the lowest arrangement, and the barriers have no image lowering or band bending", "the k-mesh is shifted to leave out the zone's centre, so states at a band's very edge aren't sampled; a negative barrier means that the Fermi level lies in the band, and its size is rough", "VASP supplied the band edges' small steps from the k-mesh to the true extrema, and the spin–orbit shift", "the two mixed elements' chemical potentials differ as the energies of formation of AlAs and GaAs do, or as nearly as the contact allows", "AlGaAs₂ is an ordered crystal, which stands for the alloy with equal parts", "a parent compound's calculated gap is 0.2 to 0.4 eV too narrow, so this crystal's is probably narrower than the real alloy's"], "caution": "Some of these results are doubtful; see the notes after them.", "electron_barrier_eV": 0.21, "hole_barrier_eV": 1.53, "hse06_band_gap_eV": 1.74, "interface_energy_J_per_m2": -0.43, "interface_energy_with_no_reservoir_J_per_m2": 0.31, "values_are": "means over the cells", "cells_without_a_result": 0, "barrier_standard_error_eV": 0.14, "barrier_standard_error_is": "from the 0.14 eV by which such a contact's cells usually scatter", "chemical_potentials_against_the_elements_eV": {"Al": -0.79, "Ga": -0.45, "As": -0.45, "Y": -0.94, "Au": -0.94}, "cells": [{"contact_face": "(100)", "contact_strains_percent": [0.2, 0.2], "area_angstrom2": 64.5, "formula": "Al16As37Au20Ga16Y24", "electron_barrier_eV": 0.21, "hole_barrier_eV": 1.53, "interface_energy_J_per_m2": -0.43, "k_mesh": [4, 4, 1], "largest_force_eV_per_angstrom": 0.088, "relaxation_settled": true, "thickest_mixed_layer_angstrom": 2.6, "contact_atoms": 44, "contact_atoms_over_3.6_angstrom_from_the_semiconductors": 26, "structure_from_the_learned_potential": {"lattice_angstrom": [[8.029, 0.0, 0.0], [0.0, 8.029, 0.0], [1.45, 3.887, 40.807]], "species": ["Au", "Au", "As", "Au", "Au", "Au", "Y", "Y", "Y", "Y", "As", "As", "As", "As", "Al", "Al", "Al", "Al", "As", "As", "As", "As", "Ga", "Ga", "Ga", "Ga", "As", "As", "As", "As", "Al", "Al", "Al", "Al", "As", "As", "As", "As", "Ga", "Ga", "Ga", "Ga", "As", "As", "As", "As", "Al", "Al", "Al", "Al", "As", "As", "As", "As", "Ga", "Ga", "Ga", "Ga", "As", "As", "As", "As", "Al", "Al", "Al", "Al", "As", "As", "As", "As", "Ga", "Ga", "Ga", "Ga", "Y", "As", "As", "As", "As", "Y", "Y", "Y", "Y", "Au", "Au", "Au", "Au", "Au", "Y", "Y", "Y", "Y", "Y", "Au", "Au", "Au", "Au", "Au", "Y", "Y", "Y", "Y", "Y", "Au", "Au", "Au", "Au", "Au", "Y", "Y", "Y", "Y", "Y"], "cartesian_positions_angstrom": [[8.107, 6.978, -15.247], [4.678, 5.236, -15.169], [6.238, 2.162, -15.016], [2.844, 0.498, -14.925], [1.978, 3.847, -14.472], [5.706, 7.673, -13.921], [0.091, 1.925, -12.889], [4.147, 2.118, -12.828], [8.027, 6.034, -12.559], [3.922, 5.985, -12.465], [2.021, 8.044, -11.569], [6.062, 4.036, -11.56], [1.98, 3.956, -11.566], [6.093, 0.045, -11.337], [2.009, 1.972, -9.969], [1.972, 6.054, -9.934], [6.058, 2.109, -9.919], [6.033, 5.992, -9.901], [4.019, 2.026, -8.564], [3.996, 6.012, -8.553], [0.03, 2.023, -8.528], [8.03, 6.015, -8.508], [4.018, 0.022, -7.109], [4.004, 4.003, -7.089], [8.029, 0.022, -7.079], [0.016, 4.002, -7.061], [6.017, -0.002, -5.694], [6.019, 4.016, -5.692], [2.016, 0.0, -5.696], [2.016, 4.017, -5.673], [6.022, 6.022, -4.256], [6.022, 2.007, -4.256], [2.007, 6.022, -4.256], [2.007, 2.007, -4.256], [0.0, 6.022, -2.844], [0.0, 2.007, -2.844], [4.015, 6.022, -2.844], [4.015, 2.007, -2.844], [0.0, 0.0, -1.422], [0.0, 4.015, -1.422], [4.015, 0.0, -1.422], [4.015, 4.015, -1.422], [6.022, 0.0, 0.0], [6.022, 4.015, 0.0], [2.007, 0.0, 0.0], [2.007, 4.015, 0.0], [6.022, 6.022, 1.411], [6.022, 2.007, 1.411], [2.007, 6.022, 1.411], [2.007, 2.007, 1.411], [0.0, 6.022, 2.822], [0.0, 2.007, 2.822], [4.015, 6.022, 2.822], [4.015, 2.007, 2.822], [0.0, 0.0, 4.245], [0.0, 4.015, 4.245], [4.015, 0.0, 4.245], [4.015, 4.015, 4.245], [6.028, -0.05, 5.693], [6.026, 4.004, 5.701], [2.003, 0.004, 5.653], [2.005, 4.053, 5.709], [2.008, 1.998, 7.026], [6.032, 1.967, 7.047], [1.982, 6.089, 7.105], [6.028, 5.992, 7.135], [3.994, 6.021, 8.519], [3.993, 1.941, 8.522], [0.036, 1.935, 8.542], [8.027, 5.991, 8.588], [3.226, 4.042, 9.751], [0.801, 4.01, 9.842], [3.924, 7.941, 10.05], [0.107, 7.94, 10.093], [6.045, 2.652, 10.5], [5.986, 0.011, 11.585], [2.056, 7.798, 11.667], [4.113, 3.946, 12.022], [7.996, 3.746, 12.17], [6.061, 5.586, 13.258], [2.015, 5.3, 13.402], [0.111, 1.056, 13.422], [3.921, 1.452, 13.44], [1.714, 2.745, 15.284], [7.98, 6.314, 15.307], [4.322, 4.264, 15.3], [2.818, 7.564, 15.411], [6.077, 1.108, 15.48], [5.341, 6.72, 16.852], [2.144, 5.201, 17.074], [7.022, 3.64, 16.629], [3.796, 1.951, 17.113], [0.562, 0.473, 17.062], [7.709, 5.971, 18.695], [4.664, 4.409, 18.764], [1.31, 2.837, 18.775], [6.195, 1.194, 18.744], [2.976, 7.591, 18.887], [5.389, 6.818, 20.547], [2.156, 5.175, 20.603], [6.984, 3.579, 20.484], [3.8, 1.992, 20.636], [0.57, 0.41, 20.624], [7.779, 6.04, 22.214], [4.516, 4.4, 22.355], [1.373, 2.807, 22.442], [6.306, 1.056, 22.487], [2.967, 7.598, 22.34], [5.326, 6.729, 24.223], [2.13, 5.305, 24.21], [6.951, 3.582, 24.057], [3.817, 1.927, 24.185], [0.67, 0.359, 24.327]]}, "structure_relaxed_in_r2scan": {"lattice_angstrom": [[8.029, 0.0, 0.0], [0.0, 8.029, 0.0], [1.456, 3.85, 40.882]], "species": ["Au", "Au", "As", "Au", "Au", "Au", "Y", "Y", "Y", "Y", "As", "As", "As", "As", "Al", "Al", "Al", "Al", "As", "As", "As", "As", "Ga", "Ga", "Ga", "Ga", "As", "As", "As", "As", "Al", "Al", "Al", "Al", "As", "As", "As", "As", "Ga", "Ga", "Ga", "Ga", "As", "As", "As", "As", "Al", "Al", "Al", "Al", "As", "As", "As", "As", "Ga", "Ga", "Ga", "Ga", "As", "As", "As", "As", "Al", "Al", "Al", "Al", "As", "As", "As", "As", "Ga", "Ga", "Ga", "Ga", "Y", "As", "As", "As", "As", "Y", "Y", "Y", "Y", "Au", "Au", "Au", "Au", "Au", "Y", "Y", "Y", "Y", "Y", "Au", "Au", "Au", "Au", "Au", "Y", "Y", "Y", "Y", "Y", "Au", "Au", "Au", "Au", "Au", "Y", "Y", "Y", "Y", "Y"], "cartesian_positions_angstrom": [[8.103, 7.108, -15.217], [4.662, 5.222, -15.173], [6.248, 2.17, -15.033], [2.705, 0.594, -14.879], [1.962, 3.911, -14.506], [5.601, 7.658, -13.973], [0.221, 1.805, -13.098], [4.221, 2.19, -12.948], [8.055, 6.008, -12.619], [3.918, 5.987, -12.468], [2.015, 7.992, -11.494], [6.072, 4.054, -11.519], [1.998, 3.945, -11.524], [6.135, 0.039, -11.359], [2.002, 1.952, -9.97], [1.954, 6.018, -9.894], [6.06, 2.084, -9.943], [6.044, 6.013, -9.908], [4.021, 2.015, -8.554], [4.005, 6.009, -8.534], [0.021, 2.021, -8.51], [8.013, 6.005, -8.462], [4.019, 0.015, -7.126], [4.008, 3.999, -7.108], [8.026, 0.018, -7.09], [0.008, 3.993, -7.062], [6.014, 0.0, -5.674], [6.013, 4.01, -5.668], [2.016, 0.002, -5.68], [2.019, 4.015, -5.659], [6.022, 6.022, -4.256], [6.022, 2.007, -4.256], [2.007, 6.022, -4.256], [2.007, 2.007, -4.256], [0.0, 6.022, -2.844], [0.0, 2.007, -2.844], [4.015, 6.022, -2.844], [4.015, 2.007, -2.844], [0.0, 0.0, -1.422], [0.0, 4.015, -1.422], [4.015, 0.0, -1.422], [4.015, 4.015, -1.422], [6.022, 0.0, 0.0], [6.022, 4.015, 0.0], [2.007, 0.0, 0.0], [2.007, 4.015, 0.0], [6.022, 6.022, 1.411], [6.022, 2.007, 1.411], [2.007, 6.022, 1.411], [2.007, 2.007, 1.411], [0.0, 6.022, 2.822], [0.0, 2.007, 2.822], [4.015, 6.022, 2.822], [4.015, 2.007, 2.822], [0.0, 0.0, 4.245], [0.0, 4.015, 4.245], [4.015, 0.0, 4.245], [4.015, 4.015, 4.245], [6.025, -0.046, 5.662], [6.023, 4.004, 5.675], [2.002, 0.004, 5.628], [2.004, 4.048, 5.683], [2.006, 1.998, 7.035], [6.026, 1.966, 7.047], [1.982, 6.086, 7.106], [6.031, 5.996, 7.131], [4.003, 6.022, 8.49], [3.995, 1.916, 8.478], [0.024, 1.931, 8.485], [8.022, 6.01, 8.562], [3.228, 4.017, 9.718], [0.794, 4.002, 9.817], [3.934, 7.929, 10.046], [0.096, 7.959, 10.083], [6.045, 2.651, 10.496], [5.98, -0.004, 11.55], [2.049, 7.77, 11.629], [4.112, 3.954, 11.978], [8.001, 3.746, 12.125], [6.064, 5.593, 13.24], [2.015, 5.285, 13.393], [0.132, 1.06, 13.442], [3.921, 1.483, 13.463], [1.72, 2.725, 15.29], [7.995, 6.357, 15.262], [4.376, 4.24, 15.338], [2.845, 7.591, 15.413], [6.087, 1.135, 15.5], [5.354, 6.707, 16.837], [2.135, 5.202, 17.044], [7.042, 3.65, 16.667], [3.805, 1.973, 17.138], [0.568, 0.465, 17.091], [7.72, 5.981, 18.768], [4.645, 4.426, 18.804], [1.282, 2.874, 18.76], [6.201, 1.185, 18.762], [2.99, 7.571, 18.848], [5.378, 6.82, 20.586], [2.163, 5.171, 20.605], [6.968, 3.579, 20.53], [3.801, 1.984, 20.691], [0.573, 0.437, 20.676], [7.784, 6.055, 22.217], [4.483, 4.375, 22.423], [1.425, 2.778, 22.518], [6.304, 1.034, 22.571], [2.968, 7.632, 22.391], [5.326, 6.706, 24.274], [2.107, 5.312, 24.179], [6.954, 3.558, 24.097], [3.817, 1.952, 24.322], [0.69, 0.379, 24.414]]}}], "notes_on_the_results": {"notes": ["in cell 1 the two interfaces together are rich in the semiconductor's anions, as the search could choose among a face's endings and add atoms; a real contact with fewer to draw on could have another barrier", "in its cell the two crystals have mixed, so the interface isn't abrupt: the barrier there is that of the mixed layer found, and not of the contact's own crystal and face, and the interface energy includes the heat of that reaction, as far as this thin cell and short search let it go", "the search could add or remove atoms at the chemical potentials given, as if from a reservoir, and the interface energy includes what that gained; had the two crystals been their only source, with pure elements left over or the alloy's proportions shifted, the same cells would give 0.31 J/m², or less if those elements reacted in turn", "along (001) this ordered alloy is a stack of pure planes, and the search tried only three of each face's four endings, so which parent compound's layer meets the contact, and a surplus of up to a plane, may come from that limit or from only a slight preference"]}, "run_times": ["structure search with the learned potential PET-MAD (113 atoms): 374 s on 16 vCPUs (Intel Xeon).", "r²SCAN relaxation in our DFT code (113 atoms): 73 s on 16 vCPUs (AMD EPYC).", "r²SCAN single point in our DFT code (113 atoms): 775 s on 16 vCPUs (AMD EPYC)."]}